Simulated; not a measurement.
{"formula": "CaWON2", "space_group": "Pmc2_1", "property": "relaxed structure and formation energy", "method": {"name": "r²SCAN", "program": "our DFT code", "known_error": "On compounds other than oxides and halides in our tests, it missed measured formation enthalpies by 0.06 eV per atom and volumes by 1.6% on average. Its competing phases and elements may have used any of our builds. Put on one zero, their energies agreed within 0.13 meV per atom in nine of ten, but about one magnetic run in fifty ended in another state."}, "notes": ["A learned potential took the relaxation's first steps, and DFT finished it. No distortion of lower symmetry was looked for, except any that an order of spins or orbitals brings, so the crystal may be unstable against one.", "The values with spin–orbit coupling rest on a further run, with no atom moved. All the others leave it out. In our tests on six compounds, our DFT code and VASP differed by 0.01 eV per atom on average in the coupling's effect on the formation energy.", "The hull is built from a list of measured and predicted phases of these elements, in the same method. Most of those were relaxed by a learned potential and then loosely by DFT, which in a few left the potential's cell as it was.", "In our tests the cohesive energies of 22 transition metals missed by 0.4 eV per atom on average, and a compound carries its elements' errors in proportion.", "A label such as N1 counts that element's sites, in the structure's order.", "The formation energy is relative to fcc Ca, bcc W, O₂ molecules and N₂ molecules.", "Our list of phases has no other structure of this formula, so none was compared.", "The gap in r²SCAN is typically 20 to 30% too narrow, by our tests."], "structure": {"cell": {"a": 3.626, "b": 6.101, "c": 5.801}, "sites": [["Ca", "2a", 0, 0.1614, 0], ["W", "2b", 0.5, 0.3154, 0.4797], ["O", "2b", 0.5, 0.1027, 0.7203], ["N", "2a", 0, 0.2299, 0.4074], ["N", "2b", 0.5, 0.431, 0.1347]], "relaxed_in": "r²SCAN", "before_relaxation": {"source": "a calculated one from the Open Quantum Materials Database", "space_group": "Pmc2_1", "cell": {"a": 3.644, "b": 6.083, "c": 5.775}, "sites": [["Ca", "2a", 0, 0.1647, 0], ["W", "2b", 0.5, 0.3128, 0.4801], ["O", "2b", 0.5, 0.1019, 0.7282], ["N", "2a", 0, 0.2254, 0.4095], ["N", "2b", 0.5, 0.4287, 0.1356]]}}, "values": {"formation_energy_eV_per_atom": -1.57, "energy_above_hull_meV_per_atom": 0, "cohesive_energy_eV_per_atom": 6.06, "band_gap_eV": 1.77, "gap_is_direct": false, "least_direct_gap_eV": 1.98, "density_g_per_cm3": 6.93, "volume_Å3_per_atom": 12.84, "magnetic_order": "none", "formation_energy_with_spin_orbit_eV_per_atom": -1.558, "band_gap_with_spin_orbit_eV": 1.72, "least_direct_gap_with_spin_orbit_eV": 1.96, "dimensions_of_bonding": 3, "is_polar": true, "nearest_neighbours_Å": {"W–N": 1.79, "W–O": 1.91, "Ca–N": 2.4}, "neighbours": {"Ca": "4 N (1 at 2.40, 1 at 2.45 and 2 at 2.57 Å) and 4 O (2 at 2.46 and 2 at 2.74 Å)", "W": "4 N (1 at 1.79, 2 at 1.93 and 1 at 2.12 Å) and 1 O at 1.91 Å [WN₄O square pyramid]", "O": "1 W at 1.91 Å and 4 Ca (2 at 2.46 and 2 at 2.74 Å)", "N1": "2 W at 1.93 Å (139° apart) and 2 Ca at 2.40 and 2.45 Å", "N2": "2 W at 1.79 and 2.12 Å (140° apart) and 2 Ca at 2.57 Å"}, "shortest_distances_of_other_pairs_Å": {"Ca–W": 3.43, "Ca–Ca": 3.51, "W–W": 3.63}, "lowest_mixture_of_other_formulas": [{"formula": "W2N3", "space_group": "Cm", "share_of_atoms": 0.5, "formation_energy_eV_per_atom": -0.562, "structure_is_from": "the Materials Project"}, {"formula": "CaO", "space_group": "Fm-3m", "share_of_atoms": 0.4, "formation_energy_eV_per_atom": -3.219, "structure_is_from": "the Materials Project"}, {"formula": "N2", "space_group": "Pa-3", "share_of_atoms": 0.1, "formation_energy_eV_per_atom": -0.016, "structure_is_from": "the Materials Project"}], "energy_above_that_mixture_meV_per_atom": 0}, "notes_on_the_results": {"notes": ["Through its 4 O and 4 N, Ca shares faces with 4 Ca, edges with 4 W, and corners with 4 Ca and 4 W. Through its 1 O and 4 N, W shares edges with 4 Ca, and corners with 4 Ca and 4 W (W–N–W 139 to 140°).", "No moments survive from a start with parallel spins.", "The band gap is indirect, from the zone-boundary point k = (0.5, 0.5, 0.5) to a point near k = (0, 0.27, 0). The least direct gap lies at the zone-boundary point k = (0, 0.5, 0). Here k is in the reciprocal axes of the conventional cell."]}, "run_times": {"relaxation_and_ground_state": ["The learned potential PET-MAD, first guess at the structure, which DFT may not use (10 atoms): 19 s on 4 vCPUs (Intel Xeon).", "Our DFT code, r²SCAN single point, 3 runs (10 atoms): from 6 s (54 k-points) to 16 s (300 k-points) on 4 vCPUs (AMD EPYC), summing to 35 s.", "Our DFT code, r²SCAN relaxation (10 atoms, 72 k-points, 8 steps): 17 s on 4 vCPUs (AMD EPYC).", "Our DFT code, r²SCAN single point with band energies, 2 runs (10 atoms, 72 k-points): 10 s (bands at 32 k-points) and 12 s (bands at 111 k-points) on 4 vCPUs (AMD EPYC).", "Our DFT code, r²SCAN+SOC single point with band energies (10 atoms, 54 k-points, bands at 13 k-points): 16 s on 4 vCPUs (AMD EPYC).", "Together these used 7.3 vCPU-minutes."]}}